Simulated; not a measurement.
{"formula": "BaSr2CaSe4", "space_group": "P2/m", "property": "Bader charges", "method": {"name": "r²SCAN+rVV10, with Bader's analysis of the density", "program": "our DFT code", "known_error": "In our tests on over 100 crystals, our DFT code's and VASP's mean charges of an element differed by 0.01 e in the median, and by about 0.3 e at most, in perchlorates, where our DFT code's match a calculation with all the electrons."}, "notes": ["A Bader charge is not an oxidation state: in a salt it's usually smaller, and in an alloy it also counts how the atoms share the space.", "Our own script averages the atoms' charges, and gives any maximum of the density on a bond between two like atoms of a non-metal or metalloid to those atoms.", "The remaining notes are on the crystal's structure and ground state.", "The gap in r²SCAN+rVV10 is typically 20 to 30% too narrow, by our tests."], "structure": {"cell": {"a": 7.671, "b": 4.43, "c": 7.68, "beta": 109.43}, "sites": [["Ba", "1a", 0, 0, 0], ["Sr", "1e", 0.5, 0.5, 0], ["Sr", "1g", 0.5, 0, 0.5], ["Ca", "1f", 0, 0.5, 0.5], ["Se", "2m", 0.2462, 0, 0.737], ["Se", "2n", 0.2553, 0.5, 0.2639]], "relaxed_in": "r²SCAN+rVV10", "starting_structure": "a calculated one from the Alexandria database"}, "values": {"mean_charges_e": {"Ba": 1.41, "Sr": 1.51, "Ca": 1.53, "Se": -1.49}, "mean_basin_volumes_Å3": {"Ba": 26.4, "Sr": 19.7, "Ca": 15.1, "Se": 41.3}}, "ground_state": {"method": "r²SCAN+rVV10", "program": "our DFT code", "energy_above_hull_meV_per_atom": 40, "magnetic_order": "none"}, "run_times": {"this_property": ["Our DFT code, r²SCAN+rVV10 single point with Bader charges (8 atoms, 144 k-points): 29 s on 4 vCPUs (AMD EPYC)."]}}